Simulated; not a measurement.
{"step": "CH2C* → CH2* + C*", "face": "tetragonal MoSi₂(112)", "about": "Part of a network of reactions for the thermal atomic layer deposition of MoSi2 on itself. The slab was cut from the crystal at rev-vdW-DF2's lattice (a = 3.215, c = 7.867 Å), and is 8.3 Å thick, with its lowest 57% of atoms held and Si outermost. In rev-vdW-DF2 it had the lowest surface energy of 19 endings of 9 low-index faces that aren't polar, each in its smallest cell, at chemical potentials midway between those of the film's equilibria with its two neighbouring solids. In rev-vdW-DF2's tests of this slab with Cl, CO and an adatom, a finer k-mesh than the energies' moved an energy of adsorption by up to 0.02 eV (1.8%), a wider cell (where the site was the same) by 0.03 eV (2.3%), and more held layers by 0.09 eV (7.4%), where the percentages are of those energies' mean size. Its outer atoms shift off their symmetric places, in patterns that lie within 0.02 eV a cell of one another. The film is taken to be this form of the crystal, though it may grow in another, or be amorphous.", "method": "Plane-wave PAW DFT in our DFT code. rev-vdW-DF2 made the structures and vibrations, from starts that learned potentials proposed, and r²SCAN+rVV10, optB88-vdW and RPBE are single points on those structures. optB88-vdW is close kin to rev-vdW-DF2, so their agreement shows little, and RPBE has no dispersion, so it binds large fragments too weakly. A star marks what is adsorbed. Each fragment is alone in its cell on a clean face, where a film that grows is crowded and rough. Energies are electronic, with no zero-point energy unless they say so. The slab is Mo24Si60, with its lowest 48 atoms held, in a cell of 1.24 nm² by 25 Å, with a dipole correction. Its k-mesh is 2×2 shifted for structures and 3×3 for energies, which are extrapolated from a Gaussian smearing of 0.2 eV. Each energy had a search for lower electronic states. rev-vdW-DF2's also tested for a magnet, and the other methods have spin only where it found one. Wavenumbers are with the slab held still, so by the reduced mass the stretch of a bond to one of its atoms is too low, by up to about half where that atom is much the lighter. Reactants and products are each at their lowest found, and apart, from runs that aren't among those timed here. Atoms count as bonded within 1.22 times the sum of their covalent radii plus 0.1 Å, and hollows of different stacking aren't told apart.", "search": "The learned potential PET-MAD began 18 scans and 40 guesses with the bonds half made, and refined the lowest, which it also tried at 24 other places. Another learned potential climbed from 32 copies of the lowest tops. A saddle from a separate search was tried too. DFT tried 3 of the lowest paths, and a lower one may exist. Moves between sites and conformers are taken to be faster than the step. One calculator jumped between all these structures, which is the likely cause of any warning on its trajectory's energy.", "known_errors": ["Against 15 barriers of small molecules on Ru, Rh, Ir and NiAl, derived from measurements (three are those of functionals that match molecular beams, one of them RPBE), the mean absolute error was 0.41 eV (46% of the mean size) in rev-vdW-DF2, 0.50 (55%) in r²SCAN+rVV10, 0.35 (39%) in optB88-vdW and 0.16 (18%) in RPBE. On average rev-vdW-DF2 put the 7 from the gas 0.56 eV (77%) too low, the 5 splittings on the surface 0.29 eV (31%) too low and the 3 recombinations 0.28 eV (22%) too high. In rev-vdW-DF2, 29 differences between them of over 0.2 eV (0.87 on average) were 58% off, and 86% had the right sign. So rev-vdW-DF2 missed our pass mark (0.2 eV and 25%, with differences under 50% off and 85% right in sign). RPBE met it. Trends between faces are barely tested. No measured case had a halogen, a precursor or a large ligand, or was on Mo or a silicide.", "A random 162 steps were searched again on PET-MAD alone, about three times as hard and from another seed. In rev-vdW-DF2 its top was over 0.1 eV lower (about 14% of a typical barrier) in 24, and that much higher in 11. Only 10 of the lower ones were converged saddles that lead to the products, and those were at most 0.5 eV lower.", "As a test of the program alone, VASP made r²SCAN+rVV10 single points on the same structures for 1099 steps of smaller fragments without spin. Its barriers differed from our DFT code's by a mean 0.004 eV (0.6% of their mean size), and by at most 0.03."], "outcome": "The top is a saddle that was converged on DFT's forces, with a negative curvature along its mode. DFT relaxations from its two sides gave the structures before and after it. Those could stop at 0.05 eV/Å, so either may be a shelf and no true minimum.", "top_above_the_reactants_eV": {"rev-vdW-DF2": 1.35, "r²SCAN+rVV10": 1.37, "optB88-vdW": 1.3, "RPBE": 1.33, "range": "0.07 eV, 5% of their mean size (0.07 eV without RPBE)"}, "reaction_energy_eV": {"rev-vdW-DF2": 0.84, "r²SCAN+rVV10": 0.84, "optB88-vdW": 0.78, "RPBE": 0.8, "range": "0.06 eV, 7% of their mean size (0.06 eV without RPBE)", "signs": "agree"}, "rates": {"about": "By transition-state theory, at kT/h over the highest in free energy of the top and the two sides, with no tunnelling, diffusion or count of equivalent paths. Where two fragments meet, a constant is per site, and is to be multiplied by both coverages. The adsorbate's atoms vibrate harmonically on a rigid slab, with imaginary modes and those under 50 cm⁻¹ raised to that, which understates the entropy of what is loosely bound.", "°C": [200, 300, 400], "forward": {"rev-vdW-DF2_zero_point_change_to_the_top_eV": -0.08, "rev-vdW-DF2_prefactor_over_the_top_at_300_°C_per_s": "8.0e+12", "log10_rate_constant_per_s": {"rev-vdW-DF2": [-0.6, 1.8, 3.5], "r²SCAN+rVV10": [-0.9, 1.6, 3.3], "optB88-vdW": [-0.2, 2.2, 3.8], "RPBE": [-0.5, 1.9, 3.6], "range": [0.7, 0.6, 0.5], "range_without_RPBE": [0.7, 0.6, 0.5]}}, "backward": {"rev-vdW-DF2_zero_point_change_to_the_top_eV": -0.03, "rev-vdW-DF2_prefactor_over_the_top_at_300_°C_per_s": "8.0e+12", "log10_rate_constant_per_s": {"rev-vdW-DF2": [7.7, 8.7, 9.3], "r²SCAN+rVV10": [7.5, 8.5, 9.2], "optB88-vdW": [7.6, 8.5, 9.2], "RPBE": [7.5, 8.5, 9.2], "range": [0.2, 0.2, 0.1], "range_without_RPBE": [0.2, 0.2, 0.1]}}}, "in_rev-vdW-DF2": {"apart": {"CH2C*": "C to 1 Mo and 2 Si; C to 1 Mo", "CH2*": "C to 2 Si", "C*": "C to 1 Mo and 2 Si"}, "along_the_path": {"before": {"eV_against_the_top_on_the_structures_mesh": -1.34, "parting_C1–C2_Å": 1.42, "bonded": "C to 1 Mo and 2 Si; C to 1 Mo"}, "top": {"eV_against_the_top_on_the_structures_mesh": 0.0, "parting_C1–C2_Å": 2.53, "bonded": "C to 1 Mo and 2 Si; C to 1 Mo and 1 Si"}, "after": {"eV_against_the_top_on_the_structures_mesh": -0.02, "parting_C1–C2_Å": 2.67, "bonded": "C to 1 Mo and 2 Si; C to 1 Mo and 1 Si"}}, "at_the_top": {"bonds_to_the_slab_Å": {"C1–Si(s)": [1.77, 1.79], "C1–Mo(s)": [2.24], "C2–Si(s)": [1.79], "C2–Mo(s)": [2.48]}, "own_bonds_Å": {"C2–H3": 1.09, "C2–H4": 1.09}, "bader_charge_e": -2.82, "bader_charges_e": {"C1": -1.91, "C2": -1.02, "H3": 0.07, "H4": 0.05}, "work_function_eV": {"clean": 4.58, "with_it": 4.58}, "d_band_centre_of_the_bonded_atoms_when_clean_eV": -0.28, "largest_move_of_a_slab_atom_Å": 0.49, "wavenumbers_cm-1": "131 257 287 470 636 656 732 784 860 1314 3012 3096", "structure_Å": "C1 0.00 0.00 0.54; C2 -2.32 -0.79 1.17; H3 -1.52 -1.20 1.79; H4 -2.84 0.06 1.63; Mo(s) -1.54 -0.13 -1.09; Si(s) 0.99 -1.12 -0.40; Si(s) 0.00 1.75 0.18; Si(s) -3.20 -1.89 0.07"}}, "doubts": ["Some of these results are doubtful; see the notes after them."], "notes_on_the_results": {"doubts": ["CH2C* moves distant atoms of the slab by up to 0.45 Å, so its energy may include a change of the face itself.", "C* moves distant atoms of the slab by up to 0.43 Å, so its energy may include a change of the face itself.", "On a rigid slab the saddle has no imaginary mode, so its lowest one is left out of the rates."]}, "run_times": ["a search for a fragment's poses with the learned potential PET-MAD (88 atoms): 212 s on 16 vCPUs (AMD EPYC).", "a search for a step's saddles with the learned potential PET-MAD (88 atoms): 1,148 s on 16 vCPUs (AMD EPYC).", "rev-vdW-DF2 search for a saddle and its ends in our DFT code, with the learned potential PET-MAD choosing the steps, 3 runs (88 atoms): 693 to 4,505 s each on 16 vCPUs (AMD EPYC, Intel Xeon).", "rev-vdW-DF2 relaxation of a slab in our DFT code (84 atoms): 23 s on 16 vCPUs (AMD EPYC).", "rev-vdW-DF2 single point on a slab in our DFT code, with a search for lower electronic states, 3 runs (84 to 88 atoms): 16 to 328 s each on 16 vCPUs (AMD EPYC, Intel Xeon).", "r²SCAN+rVV10 single point on a slab in our DFT code, with a search for lower electronic states, 2 runs (84 to 88 atoms): 92 to 180 s each on 16 vCPUs (AMD EPYC, Intel Xeon).", "optB88-vdW single point on a slab in our DFT code, with a search for lower electronic states, 2 runs (84 to 88 atoms): 29 to 65 s each on 16 vCPUs (AMD EPYC).", "RPBE single point on a slab in our DFT code, with a search for lower electronic states, 2 runs (84 to 88 atoms): 41 to 51 s each on 16 vCPUs (AMD EPYC).", "searches for saddles and their ends with a learned potential, and not DFT (88 atoms): 18 s on one shared H100.", "rev-vdW-DF2 relaxation of a held top in our DFT code, with the learned potential PET-MAD choosing the steps (88 atoms): 114 s on 16 vCPUs (AMD EPYC).", "rev-vdW-DF2 force constants of an adsorbate by finite differences in our DFT code (88 atoms): 316 s on 16 vCPUs (AMD EPYC)."]}